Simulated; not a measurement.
{"film": "amorphous In–Ga–Zn oxide (In:Ga:Zn = 1:3:6)", "defect": "one added H", "method": "Plane-wave PAW DFT in VASP 6.6.1, with the potentials In_d, Ga_d_GW, Zn, O and H, at 450 eV, in a periodic amorphous cell of about 72 metal atoms, made self-consistent at the one k-point (¼, ¼, ¼). Each run begins with a rough one in PBEsol, which in a charged cell gives a BRMIX warning, as it starts from neutral atoms. Every run is a single point at a structure that r²SCAN relaxed in our DFT code, in a cell that a learned potential had quenched. A defect's structure is a minimum from a search about one site. It needn't be the lowest there, nor its charge the stable one. The cell has one defect for about 100 O, and a uniform background cancels any charge. Its O are matched to the perfect film's by the least movement, which also names any vacant site, and a distance from the defect is from the nearest of that site and its H. r²SCAN and LAK are meta-GGAs, and HSE06 is a screened hybrid. A shift is a core electron's binding energy, as XPS sees it, less its element's mean in the perfect cell. An initial-state shift has no hole, and is that of the depth of r²SCAN's 1s level, for the metals too. A shift with the hole comes from the cost in total energy of taking an electron from one atom's O 1s, In 3d, Ga 2p or Zn 2p shell and out of the cell, while the valence electrons relax, without spin, and the atoms and the other core electrons are held. That cost less the 1s level's depth is set against its mean over eight O, or two atoms of that metal, drawn at random from the perfect cell, and the difference is added to the initial-state shift. A defect's cell is aligned with the perfect one on the levels of the half of the atoms that lie furthest from the defect. The atoms described are any hydroxyl's O, the nearest metal to any H on metal and, where electrons are trapped, the nearby metal or pair of metals whose spheres gain most s electrons in r²SCAN. Beside an H, those must also match the metals that hold the electrons in our DFT code. If that leaves no O or no metal, the most changed one is added, which is that within 4 Å whose 1s level the defect moves most, up or down. In, Ga and Zn count as bonded to O within 2.65, 2.35 and 2.5 Å, and to H within 2.45, 2.2 and 2.25, and H to O within 1.3.", "film's_making": "The film is modelled by 8 cubic, periodic and stoichiometric cells of 154 atoms, with no surface and no hydrogen of their own. A learned potential cooled each from a melt, at 10 K/ps from 1,900 to 700 K, at no pressure. r²SCAN relaxed the cells to zero pressure, though a cube keeps a shear stress of about 1 GPa, and aged them: it put a vacancy (neutral, and +2) or a proton at each O, or a hydride beside each metal atom, relaxed, undid that and relaxed again, and kept any form that was over 0.04 eV lower with no O–O or metal–metal bond. A wider search can still find lower ones. A sputtered or ALD film isn't made so, and its structure may differ.", "known_errors": "An initial-state shift can have the wrong sign beside a defect: in our first 450 or so defects, r²SCAN's hole added 0.4 to 1.0 eV at a hydroxyl, and took 0.3 to 1.0 eV from a metal with trapped electrons, 0.2 ± 0.1 from a hydride's metal and 0.1 ± 0.2 from an O beside a vacancy. Beside a charged defect that was alone, with no free carriers, the shifts would be roughly 0.2 eV higher for each positive charge and lower for each negative one, which can be 100% of them, and that isn't added. The few drawn atoms leave the zero of the shifts with a hole unsure by about 0.04 eV, or 8% of a shift of 0.5 eV. In five defects' cells, a cutoff of 600 eV or four k-points moved r²SCAN's shifts by at most 0.01 eV, or 2% of their mean size. Between gases, such shifts were within about 5% of those of PySCF with all electrons, though each metal had only two or three gases. No larger cell was tried, and no second code has repeated a film.", "lab_check": "Against hydroxyls' measured O 1s shifts in eight crystalline hydroxides and oxyhydroxides, r²SCAN's were 14% (0.16 eV) off on average, mostly too small, which passes our bar of 25%. LAK's and HSE06's were 12% off. In amorphous InGaZnO₄, ZnGa₂O₄ and ZnAl₂O₄, seven separations of O 1s from a metal's line, less the same in that metal's own oxide, were 92% (0.23 eV) off in r²SCAN, which misses that bar, though the sources themselves scatter by 0.1 to 0.3 eV. The shifts of metal–metal bonds in GaSe and InSe had the right sign and were 33% too small, but are too few for a test. No shift at a vacancy or a hydride was checked.", "series": "XPS shifts: added H atoms in amorphous In–Ga–Zn oxide (In:Ga:Zn = 1:3:6)", "cell": {"name": "cell 7, site 151", "atoms_with_no_defect": "In7 Ga21 Zn42 O84", "side_Å": 12.59, "film's_density_g/cm³": 5.44}, "charge": "+1", "hydrogen_is": "a hydroxyl", "atoms_within_4_Å_of_the_defect_or_described_below,_by_their_numbers_in_this_cell,_xyz_in_Å": "H 154: 0.00 0.00 0.00; O 112: -0.77 -0.37 0.52; O 143: 1.31 0.41 -0.90; Zn 32: -1.38 -1.64 -0.91; Zn 48: 0.12 -0.48 2.32; O 80: -0.88 2.25 0.10; Ga 11: -2.25 0.97 0.18; Zn 58: 0.45 2.25 -1.32; Ga 19: 2.68 0.06 0.35; O 146: 1.91 0.29 1.98; Ga 12: 1.41 -0.61 -2.43; O 84: -2.62 -0.16 -1.25; O 151: -0.02 -1.78 -2.34; Zn 63: 0.02 2.46 1.83; O 123: 0.11 -2.44 2.10; O 91: -0.52 1.23 3.23; O 77: -3.16 0.36 1.85; O 111: 3.36 -1.69 0.34; O 152: -1.87 -3.34 -0.13; Zn 55: 0.74 -3.86 0.64", "atoms": [{"line": "O 1s of atom 112", "is": "a hydroxyl's O", "neighbours_(and_how_many_O_each_metal_has)": "Zn at 2.01 Å (4 O), Zn at 2.01 Å (4 O), Ga at 2.03 Å (5 O); H at 0.997 Å", "from_the_defect_Å": 1.0, "in_the_perfect_film": "Zn at 1.92 Å (4 O), Ga at 1.94 Å (5 O), Zn at 1.96 Å (4 O), Zn at 2.09 Å (4 O)", "moved_from_there_Å": 0.7, "initial-state_shift_in_r²SCAN_eV": 0.4, "of_which_the_change_from_the_perfect_film_eV": 0.91, "shift_with_the_hole_eV": {"r²SCAN": 1.02, "LAK": 1.11, "HSE06": 1.04}}, {"line": "Zn 2p of atom 55", "is": "the most changed metal within 4 Å", "neighbours": "O at 1.92, 1.96, 2.05 and 2.13 Å; nearest metal Zn at 2.59 Å", "from_the_defect_Å": 3.98, "in_the_perfect_film": "O at 1.95, 1.96, 2.01 and 2.05 Å; nearest metal Zn at 2.77 Å", "moved_from_there_Å": 0.17, "initial-state_shift_in_r²SCAN_eV": 0.4, "of_which_the_change_from_the_perfect_film_eV": 0.5, "shift_with_the_hole_eV": {"r²SCAN": 0.38, "LAK": 0.42, "HSE06": 0.36}}], "other_atoms_within_4_Å": {"columns": "the atom (and its neighbours), its distance from the defect in Å, its initial-state shift in r²SCAN, and the change in that from the perfect film, in eV", "rows": ["O 143 (Ga2Zn) 1.64 0.38 0.31", "Zn 32 (4 O) 2.33 0.26 0.16", "Zn 48 (4 O) 2.37 0.17 0.11", "O 80 (GaZn3) 2.42 -0.26 0.18", "Ga 11 (5 O) 2.46 0.09 0.29", "Zn 58 (4 O) 2.65 -0.17 0.12", "Ga 19 (4 O) 2.71 0.20 0.09", "O 146 (GaZn2) 2.77 -0.22 -0.12", "Ga 12 (4 O) 2.88 0.18 0.10", "O 84 (Ga2Zn) 2.91 0.05 0.23", "O 151 (InGaZn2) 2.94 0.37 -0.03", "Zn 63 (4 O) 3.07 -0.03 0.14", "O 123 (Zn4) 3.22 -0.06 0.16", "O 91 (Zn4) 3.50 0.33 0.17", "O 77 (Ga2Zn2) 3.68 0.64 0.29", "O 111 (Ga2Zn) 3.78 0.51 0.06", "O 152 (InZn3) 3.83 0.28 0.13"]}, "initial-state_shifts_in_r²SCAN_of_the_cell's_83_O_other_than_a_hydroxyl's": {"mean_change_from_the_perfect_film_of_the_10_within_4_Å_eV": 0.14, "greatest_eV": {"here": 0.78, "at_the_same_sites_in_the_perfect_film": 0.74}, "number_over_+0.8_eV": {"here": 0, "at_the_same_sites_in_the_perfect_film": 0}}, "rough_addition_to_the_shifts_beside_the_defect_if_it_were_alone,_with_no_background_or_free_carriers,_as_a_point_charge_in_the_film's_calculated_static_permittivity_eV": 0.23, "mean_seconds_for_one_hole_on_16_vCPUs,_with_the_last_two_starting_from_r²SCAN's_orbitals": {"the start in PBEsol": 225, "r²SCAN": 270, "LAK": 320, "HSE06": 2318}, "run_times": ["r²SCAN ground state, with core levels and field gradients, in VASP, 2 runs (154 to 155 atoms): 504 to 748 s each on 16 vCPUs (AMD EPYC).", "single points with a core hole in r²SCAN, then LAK, then HSE06, in VASP, 2 runs (155 atoms): 2,764 to 3,506 s each on 16 vCPUs (AMD EPYC, Intel Xeon).", "LAK ground state, with core levels and field gradients, in VASP (155 atoms): 756 s on 16 vCPUs (AMD EPYC).", "HSE06 ground state, with core levels and field gradients, in VASP (155 atoms): 2,623 s on 16 vCPUs (Intel Xeon)."]}